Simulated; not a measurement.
{"formula": "NaTaBr6", "space_group": "R-3", "property": "orbital make-up of the electronic states", "method": {"name": "r²SCAN+rVV10, with Löwdin's projections of the states", "program": "our DFT code", "known_error": "In our tests on 61 crystals, our DFT code and VASP agreed within 0.05 eV on a centre and 1 point on a share nine times in ten, but another choice of orbitals often changes a share by 10 to 60% of itself, and typically moves a centre by 0.1 eV, or by 0.3 for an early metal's d and 0.7 for a metal's p."}, "notes": ["Our DFT code projects the states on free atoms' orbitals, made orthogonal by Löwdin's method, and our own script averages over energy, so counts and shares are approximate.", "A shell's centre is the mean energy of the middle 80% of its filled states, over all its element's atoms, and its marks are the means around their 10% and 90% points. Its count includes its share of the bonds, so a formally empty shell has one too.", "Energies are from the valence-band top, and states are counted down to −17 eV. A shell may have gaps between its marks, so its centre is a mean and needn't be a level. Weight in a distant band can pull a mark far out, and the centre too.", "The shares of the highest filled and the lowest empty state are means over any states that are degenerate with them. Those within 0.3 eV can differ, since a flatter band nearby can outweigh that state.", "The rest of the states lies in shells that aren't named, such as most elements' outer s, or in no orbital, as between the atoms. Most metals' empty p shells aren't projected on, so their neighbours' counts and shares take in part of that weight.", "These states are calculated without spin–orbit coupling, which would split Br 4p and Ta 5d.", "The remaining notes are on the crystal's structure and ground state.", "The gap of a halide in r²SCAN+rVV10 is typically 25 to 35% too narrow, by our tests.", "With spin–orbit coupling a gap in r²SCAN+rVV10 is usually too narrow, so it needn't be nearer the real one than the gap without."], "structure": {"cell": {"a": 6.683, "c": 18.479}, "sites": [["Na", "3a", 0, 0, 0], ["Ta", "3b", 0, 0, 0.5], ["Br", "18f", 0.0246, 0.3206, 0.4222]], "relaxed_in": "r²SCAN+rVV10", "starting_structure": "a calculated one from the Alexandria database"}, "values": {"filled_shells": {"Ta 5d": {"electrons_per_atom": 3.4, "centre_eV": null, "lower_mark_eV": null, "upper_mark_eV": -1.9}, "Br 4p": {"electrons_per_atom": 5.3, "centre_eV": -1.61, "lower_mark_eV": -3.4, "upper_mark_eV": -0.2}}, "shares_within_0.3_eV_of_the_valence_band_top_percent": {"Br 4p": 99, "Ta 5d": 1, "the rest": 1}, "shares_within_0.3_eV_of_the_conduction_band_bottom_percent": {"Ta 5d": 70, "Br 4p": 26, "the rest": 4}, "shares_of_the_highest_filled_state_percent": {"Br 4p": 99}, "shares_of_the_lowest_empty_state_percent": {"Ta 5d": 73, "Br 4p": 23, "the rest": 4}}, "ground_state": {"method": "r²SCAN+rVV10", "program": "our DFT code", "energy_above_hull_meV_per_atom": 23, "magnetic_order": "none"}, "notes_on_the_results": {"notes": ["Part of Ta 5d lies far down, among the s bands, which pull its lower mark down to −9.6 eV, and can pull its centre too, which comes out at −3.18 eV, so neither is given as a value."]}, "run_times": {"this_property": ["Our DFT code, r²SCAN+rVV10 single point with density of states (8 atoms, 5×5×5 k-mesh, 10×10×10 k-mesh for the density of states): 15 s on 16 vCPUs (Intel Xeon)."]}}